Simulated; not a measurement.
{"formula": "Sc2HfNi4Ge2Si2", "space_group": "Immm", "property": "electric field gradients and quadrupole couplings", "method": {"name": "r²SCAN", "program": "our DFT code", "known_error": "In our tests on 74 crystals, 83 quadrupole couplings of various elements lay typically 10% from the measured ones, and within 25% four times in five, though small ones can be far off."}, "notes": ["The gradients are for atoms at rest. Vzz is the tensor's principal value of largest size. A coupling is the size of eQVzz/h, for the isotope's tabulated quadrupole moment Q (Stone, IAEA, INDC(NDS)-0833, 2021).", "Spin–orbit coupling is left out, which can move the gradients at and beside Hf. In our tests it moved some heavy elements' by next to nothing, and Bi's in Bi₂Se₃ by over half.", "The gradient at Ni is less sure than the known error says. In our repeats of gradients over 0.3 × 10²¹ V/m² that passed our other checks, our DFT code's and VASP's sizes differed by over a quarter at 17 of 48 sites of Ni and 12 of 44 of Ir, against 4% of all others."], "caution": "Some of these results are doubtful; see the notes after them.", "values": {"sites": {"Sc": {"Vzz_1e21_V_per_m2": -1.37, "asymmetry": 0.71, "Vzz_axis": "along c", "isotope": "45Sc", "quadrupole_coupling_size_MHz": 7.31, "highest_NQR_line_MHz": 1.48}, "Hf": {"Vzz_1e21_V_per_m2": -2.91, "asymmetry": 0.49, "isotope": "177Hf", "quadrupole_coupling_size_MHz": 237, "highest_NQR_line_MHz": 49.6}, "Ni": {"Vzz_1e21_V_per_m2": -2.55, "asymmetry": 0.49, "isotope": "61Ni", "quadrupole_coupling_size_MHz": 10.0, "highest_NQR_line_MHz": 5.2}, "Ge": {"Vzz_1e21_V_per_m2": 8.53, "asymmetry": 0.27, "isotope": "73Ge", "quadrupole_coupling_size_MHz": 40.4, "highest_NQR_line_MHz": 6.7}, "Si": {"Vzz_1e21_V_per_m2": -1.99, "asymmetry": 0.48}}}, "structure": {"cell": {"a": 3.826, "b": 6.454, "c": 12.75}, "sites": [["Sc", "4i", 0, 0, 0.3723], ["Hf", "2b", 0, 0.5, 0.5], ["Ni", "8l", 0, 0.1962, 0.1815], ["Ge", "4g", 0, 0.2989, 0], ["Si", "4j", 0.5, 0, 0.2175]], "relaxed_in": "r²SCAN", "starting_structure": "a calculated one from the Open Quantum Materials Database"}, "ground_state": {"method": "r²SCAN", "program": "our DFT code", "energy_above_hull_meV_per_atom": 12, "magnetic_order": "none"}, "notes_on_the_results": {"notes": ["At Hf, Ni, Ge and Si, a coarser mesh of k-points may change the gradient by up to a quarter, or by 0.04 × 10²¹ V/m² where it is small."]}, "run_times": {"this_property": ["Our DFT code, r²SCAN single point with electric field gradients, 2 runs (11 atoms): 14 s (648 k-points) and 19 s (1,280 k-points) on 16 vCPUs (AMD EPYC)."]}}